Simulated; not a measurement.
{"formula": "C12H8B2I2", "space_group": "C2/m", "property": "relaxed structure and formation energy", "method": {"name": "r²SCAN+rVV10", "program": "dft", "known_error": "On molecular and organic crystals with hydrogen in our tests, none with a Hubbard U, it put 14 formation energies 0.1 eV per atom below their measured enthalpies, and made volumes 5% too small, on average. Its competing phases and elements may have used any of our builds. Put on one zero, their energies agreed within 0.13 meV per atom in nine of ten, but about one magnetic run in fifty ended in another state."}, "notes": ["The values with spin–orbit coupling rest on a further run, with no atom moved. All the others leave it out.", "The hull is built from a list of measured and predicted phases of these elements, in the same method. Most of those were relaxed by a learned potential and then loosely by DFT, which in a few left the potential's cell as it was.", "The formation energy leaves out zero-point energy, which matters with so much hydrogen.", "The cohesive energy is relative to free atoms, and not to free molecules.", "An organic compound can lie far above the hull and still keep, since its bonds change only over high barriers.", "A label such as C1 counts that element's sites, in the structure's order.", "Our list of phases has no other structure of this formula, so none was compared.", "With spin–orbit coupling a gap in r²SCAN+rVV10 is usually too narrow, so it needn't be nearer the real one than the gap without."], "caution": "Some of these results are doubtful; see the notes after them.", "structure": {"cell": {"a": 10.044, "b": 14.305, "c": 4.149, "beta": 93.05}, "sites": [["C", "8j", 0.0573, 0.2348, 0.4134], ["C", "8j", 0.0601, 0.4049, 0.4152], ["C", "8j", 0.1151, 0.3191, 0.331], ["H", "8j", 0.1017, 0.1692, 0.3435], ["H", "8j", 0.2048, 0.3182, 0.1965], ["B", "4i", 0.3761, 0, 0.6629], ["I", "4i", 0.185, 0, 0.8866]], "relaxed_in": "r²SCAN+rVV10", "before_relaxation": {"source": "a measured one from the Crystallography Open Database", "space_group": "C2/m", "cell": {"a": 10.246, "b": 14.487, "c": 4.254, "beta": 90.23}, "sites": [["C", "8j", 0.058, 0.2379, 0.414], ["C", "8j", 0.0605, 0.4076, 0.412], ["C", "8j", 0.1146, 0.3204, 0.328], ["H", "8j", 0.127, 0.175, 0.38], ["H", "8j", 0.213, 0.296, 0.18], ["B", "4i", 0.379, 0, 0.67], ["I", "4i", 0.1903, 0, 0.9023]]}}, "values": {"formation_energy_eV_per_atom": 0.007, "energy_above_hull_meV_per_atom": 131, "cohesive_energy_eV_per_atom": 5.27, "band_gap_eV": 1.79, "gap_is_direct": false, "least_direct_gap_eV": 1.92, "density_g_per_cm3": 2.39, "volume_Å3_per_atom": 12.4, "magnetic_order": "none", "formation_energy_with_spin_orbit_eV_per_atom": 0.009, "band_gap_with_spin_orbit_eV": 1.66, "least_direct_gap_with_spin_orbit_eV": 1.78, "dimensions_of_bonding": 0, "is_polar": false, "nearest_neighbours_Å": {"C–H": 1.08, "C–C": 1.39, "C–B": 1.54, "B–I": 2.18}, "neighbours": {"C1 and C3": "1 H at 1.08 Å and 2 C at 1.39 to 1.40 Å (C–C–C 120 to 122°)", "C2": "2 C at 1.40 and 1.43 Å and 1 B at 1.54 Å", "H1 and H2": "1 C at 1.08 Å", "B": "2 C at 1.54 Å (123° apart) and 1 I at 2.18 Å", "I": "1 B at 2.18 Å"}, "lowest_mixture_of_other_formulas": [{"formula": "CH4", "space_group": "I-43m", "share_of_atoms": 0.417, "formation_energy_eV_per_atom": -0.258, "structure_is_from": "the Materials Project"}, {"formula": "C", "share_of_atoms": 0.403}, {"formula": "BI3", "space_group": "P6_3/m", "share_of_atoms": 0.111, "formation_energy_eV_per_atom": -0.069, "structure_is_from": "the Materials Project"}, {"formula": "B4C", "space_group": "Cm", "share_of_atoms": 0.069, "formation_energy_eV_per_atom": -0.13, "structure_is_from": "the Materials Project"}], "energy_above_that_mixture_meV_per_atom": 131}, "measured": ["Measured at 293 K: a = 10.246 Å, b = 14.487 Å, c = 4.254 Å and β = 90.23° (Akutsu et al., Acta Crystallographica C, 1996; COD 2004677). The relaxed volume is 5.7% smaller. In the measured cell, the relaxed fractional coordinates put every atom but H within 0.09 Å of its measured place, and every H within 0.34 Å. A measured place of H is often rough, above all where it was found with X-rays, which hardly see H and put it too near the atom that it is bonded to.", "Measured: volume 13.15 Å³/atom (293 K, diffraction)."], "notes_on_the_results": {"notes": ["DFT reaches this structure both by itself and after a learned potential has taken the relaxation's first steps. No distortion of lower symmetry was looked for, except any that an order of spins or orbitals brings, so the crystal may be unstable against one.", "Its volume ends 6% smaller than in the measured structure from which it began. The calculation leaves out thermal and zero-point expansion.", "The strongest bonds, judged by their lengths, form separate C₁₂H₈B₂I₂ groups, and the shortest contact between those is H–H at 2.66 Å. Between atoms other than H it is C–C at 3.49 Å.", "The formation energy is relative to graphite, H₂ molecules, α-rhombohedral B and solid I₂.", "No moments survive from a start with parallel spins.", "The band gap is indirect, from the zone-boundary point k = (0, 1, 0) to Γ. The least direct gap lies at a point near k = (0, 0.17, 0). Here k is in the reciprocal axes of the conventional cell.", "In our tests on crystals of molecules, so narrow a gap in r²SCAN+rVV10 was typically 25 to 40% narrower than HSE06's, which may itself be too narrow."]}, "run_times": {"relaxation_and_ground_state": ["The learned potential PET-MAD, first guess at the structure, which DFT may not use (24 atoms): 12 s on 4 vCPUs (Intel Xeon).", "r²SCAN+rVV10 single point, 2 runs (24 atoms, 32 k-points, spin-polarised): 8 to 10 s each on 16 vCPUs (AMD EPYC).", "r²SCAN+rVV10 single point (24 atoms, 24 k-points): 9 s on 4 vCPUs (AMD EPYC).", "r²SCAN+rVV10 relaxation, 4 runs (24 atoms): from 10 s (144 k-points, 2 steps) to 15 s (32 k-points, 10 steps) on 16 vCPUs (AMD EPYC), summing to 50 s.", "r²SCAN+rVV10 single point with band energies, 3 runs (24 atoms, 45 k-points): from 6 s (bands at 11 k-points) to 10 s (bands at 70 k-points) on 16 vCPUs (AMD EPYC), summing to 22 s.", "r²SCAN+rVV10+SOC single point with band energies, 2 runs (24 atoms, 24 k-points): 10 s (bands at 10 k-points) and 15 s (with a search for the band edges over many further k-points) on 16 vCPUs (AMD EPYC).", "Together these used 32 vCPU-minutes."]}}